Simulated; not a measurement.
{"formula": "Ti5Nb2Pd", "space_group": "I4/mmm", "property": "relaxed structure and formation energy", "method": {"name": "r²SCAN", "program": "dft", "known_error": "On alloys and other crystals with few anions or none in our tests, it missed measured formation enthalpies by 0.05 eV per atom and volumes by 1.5% on average. Its competing phases and elements may have used any of our builds. Put on one zero, their energies agreed within 0.13 meV per atom in nine of ten, but about one magnetic run in fifty ended in another state."}, "notes": ["A learned potential took the relaxation's first steps, and DFT finished it. No distortion of lower symmetry was looked for, except any that an order of spins or orbitals brings, so the crystal may be unstable against one.", "The hull is built from a list of measured and predicted phases of these elements, in the same method. Most of those were relaxed by a learned potential and then loosely by DFT, which in a few left the potential's cell as it was.", "In our tests the cohesive energies of 22 transition metals missed by 0.4 eV per atom on average, and a compound carries its elements' errors in proportion.", "The states at the Fermi level are averaged over about 0.1 eV.", "A label such as Ti1 counts that element's sites, in the structure's order.", "The formation energy is relative to ω-Ti (lower in r²SCAN than its usual form), bcc Nb and fcc Pd (ferromagnetic in r²SCAN, unlike the real metal; the moments lower that metal by about 10 meV per Pd atom).", "Our list of phases has no other structure of this formula, so none was compared.", "r²SCAN can give a metal moments that are too large, or that the real one lacks, and can choose the wrong order."], "caution": "Some of these results are doubtful; see the notes after them.", "values": {"formation_energy_eV_per_atom": -0.101, "energy_above_hull_meV_per_atom": 70, "cohesive_energy_eV_per_atom": 5.15, "band_gap_eV": 0.0, "states_at_fermi_level_per_eV_per_atom": 1.28, "unenhanced_sommerfeld_coefficient_mJ_per_K2_per_mol_of_atoms": 3.02, "density_g_per_cm3": 6.58, "volume_Å3_per_atom": 16.77, "magnetic_order": "antiferromagnetic", "kind_of_order_is_decided_in_this_method": true, "net_moment_μB_per_formula_unit": 0.0, "dimensions_of_bonding": 3, "is_polar": false, "nearest_neighbours_Å": {"Ti–Nb": 2.79, "Ti–Pd": 2.79, "Ti–Ti": 2.79}, "neighbours": {"Ti1": "8 Ti at 2.79 Å, 2 Pd at 3.21 Å and 4 Nb at 3.23 Å", "Ti2": "8 Ti (2 at 2.79, 2 at 3.21 and 4 at 3.23 Å), 4 Nb at 2.79 Å and 2 Pd at 2.79 Å", "Nb": "10 Ti (8 at 2.79 and 2 at 3.23 Å), 2 Nb at 3.21 Å and 2 Pd at 3.23 Å", "Pd": "10 Ti (8 at 2.79 and 2 at 3.21 Å) and 4 Nb at 3.23 Å"}, "lowest_mixture_of_other_formulas": [{"formula": "Ti3Pd", "space_group": "Pm-3n", "share_of_atoms": 0.5, "formation_energy_eV_per_atom": -0.342, "structure_is_from": "the Materials Project"}, {"formula": "Nb", "share_of_atoms": 0.25}, {"formula": "Ti", "share_of_atoms": 0.25}], "energy_above_that_mixture_meV_per_atom": 70}, "structure": {"cell": {"a": 6.463, "c": 6.423}, "sites": [["Ti", "2a", 0, 0, 0], ["Ti", "8f", 0.25, 0.25, 0.25], ["Nb", "4c", 0, 0.5, 0], ["Pd", "2b", 0, 0, 0.5]], "relaxed_in": "r²SCAN", "before_relaxation": {"source": "a calculated one from the Alexandria database", "space_group": "I4/mmm", "cell": {"a": 6.464, "c": 6.45}, "sites": [["Ti", "2a", 0, 0, 0], ["Ti", "8f", 0.25, 0.25, 0.25], ["Nb", "4c", 0, 0.5, 0], ["Pd", "2b", 0, 0, 0.5]]}}, "notes_on_the_results": {"notes": ["In its magnetic order, a distortion shifts atoms by up to 0.01 Å, which is averaged out in the structure that is given."]}, "run_times": {"relaxation_and_ground_state": ["The learned potential PET-MAD, first guess at the structure, which DFT may not use (8 atoms): 10 s on 4 vCPUs (Intel Xeon).", "r²SCAN single point, 7 runs (8 atoms): from 8 s (4×4×4 k-mesh, spin-polarised) to 31 s (9×9×9 k-mesh, spin-polarised) on 4 vCPUs (AMD EPYC), summing to 2.1 min.", "r²SCAN single point, 8 runs (spin-polarised): from 12 s (16 atoms, 180 k-points, light settings) to 65 s (32 atoms, 192 k-points) on 16 vCPUs (AMD EPYC), summing to 4.2 min.", "r²SCAN relaxation, 3 runs (spin-polarised, 5 steps): from 11 s (8 atoms, 256 k-points) to 56 s (32 atoms, 64 k-points) on 16 vCPUs (AMD EPYC), summing to 1.7 min.", "r²SCAN single point with band energies (32 atoms, 192 k-points, bands at 63 k-points, spin-polarised): 1.8 min on 16 vCPUs (AMD EPYC).", "Together these used 2.2 vCPU-hours."]}}